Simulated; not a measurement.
{"what": "Modifying a surface, as before an etch: added N, on bare Al(111)", "coverage": "3 N atoms in the cell, which is 3.6 per nm², or 1/4 for each (1×1) cell of the unreconstructed face", "series": "The coverage changes, through 1, 3, 4, 6, 9 and 12 in the cell.", "method": "Plane-wave PAW DFT in our DFT code, with a smooth cutoff centred on 570 eV, a shifted 4×4 mesh, a dipole correction, and Gaussian smearing of 0.2 eV, extrapolated to zero. Slabs and gases were relaxed in r²SCAN+rVV10. RPBE and rev-vdW-DF2 are single points on the r²SCAN+rVV10 structures and lattice, and of those only rev-vdW-DF2 has dispersion. The cell keeps the untreated lattice, so a modified layer can be strained. Energies have no zero-point, thermal or spin–orbit terms, and none is a barrier. Each slab's energy had a search for lower electronic states, spin-polarised ones included. Each gas is the lowest of a few shapes, in each functional's own lowest spin, which needn't be the measured ground state.", "starting_surface": "Al₆₀, over 82.7 Å². The slab was cut from the bulk crystal, with 5 atomic layers. The lowest 2 are held at the bulk's places.", "search": "Basin hopping with short anneals, on the learned potentials PET-MAD-XS and PET-MAD-S (1.6), which have no spin, tried 6,546 structures, with the added atoms on the surface, in its bonds and beneath it. The lowest structures with other added elements were also tried here, first on a learned potential. The surface's own atoms could move, but none was added or lost. A structure didn't count if a molecule had come off, if two like added atoms had bonded, if one lay among the held atoms, or if it stood over 6 Å above the starting top. DFT calculated 16 of them and relaxed 5, with PET-MAD-S choosing the optimiser's steps. DFT ranked them without spin, apart from the few that had a search for lower states. The lowest in this cell needn't be the real surface's form, nor one that it can reach.", "known_errors": "This kind's check against measurements passed for structures, and missed for energies and levels. In r²SCAN+rVV10, 25 bond lengths of adatoms on metals, Si and Ge were off by a mean 1.3% (0.03 Å), and the commonest site was right in all 30 layers, though for I on Ni(100) the lowest structure was a rebuilt one, and not the measured overlayer. It overbound H, O, Cl and I on metals by a mean 12% of the bond to the free atom (0.41 eV in 14 cases, against a mark of 8%), and by 28% in the four with a halogen. On those 14, rev-vdW-DF2 erred by 12% and RPBE by 5%. They take the lowest calculated coverage, which can be below the measured one. In r²SCAN+rVV10, eight changes of a work function, ionisation energy or electron affinity were off by a mean 38% (0.51 eV, against a mark of 25%), and 11 of 12 measured signs were right. The largest error was 87% (2.6 eV), for O on diamond, where the search found a rebuilt layer that the real surface needn't have. Against nine measured enthalpies of reactions among main-group gases, the bare electronic energies were off by a mean 2% (0.16 eV) in r²SCAN+rVV10, 8% in RPBE, 5% in rev-vdW-DF2 and 2% in HSE06. Against four of tungsten's fluorides, which also lack spin–orbit coupling, r²SCAN+rVV10 overbound by a mean 7% (0.9 eV). Removal energies haven't been checked against measurements, and aren't etch rates. They can jump by several eV between coverages, with how well the hole heals. Of about 1,600 whose remaining atoms another calculation also reached, a fifth were over 10% lower with the rest in its lowest known form. RPBE's removal energies can be far below the others'. In one test each on Si, TiN and HfO₂, relaxing the slabs in RPBE at its own volume raised them by 1, 5 and 19% (up to 0.65 eV), which closed under a fifth of that difference. A second search, twice as hard and from another seed, ended over 0.05 eV a cell above or below the first in 3 of 78 plain overlayers, and in 33 of 76 rebuilt layers. Those 33 differed by a median 3% of the mean reaction energy (0.04 eV), and four by over 10%. On the same structures and one k-point, VASP differed from our DFT code by a mean 0.7% in both 173 reaction energies (0.01 eV) and 100 removal energies (0.03 eV). Lower structures can still have been missed. A rebuilt layer's shift of levels depends on the structure that its search ended in, which all the methods share. In 76 such layers a second search moved it by a mean 22% (0.24 eV) in r²SCAN+rVV10, and by up to 2 eV, with a change of sign. It moved 78 plain overlayers' shifts by a mean 4%, and seven of those by 0.05 to 0.5 eV.", "lowest_structure_in_r²SCAN+rVV10": "Back bonds broken in the cell: 3. Added atoms that lie beneath a neighbour: 0.", "reaction_energies_eV (negative is downhill)": [{"reaction": "1/2 N₂(g) → N(surface)", "mean_from_the_starting_surface": {"r²SCAN+rVV10": -1.7, "RPBE": -1.04, "rev-vdW-DF2": -1.56}, "methods_on_its_sign": "they agree", "mean_from_1_to_3_in_the_cell": {"r²SCAN+rVV10": -1.85, "RPBE": -1.27, "rev-vdW-DF2": -1.71}}, {"reaction": "N(g) → N(surface)", "mean_from_the_starting_surface": {"r²SCAN+rVV10": -6.5, "RPBE": -6.09, "rev-vdW-DF2": -6.72}, "methods_on_its_sign": "they agree"}, {"reaction": "NH₃(g) → N(surface) + 3/2 H₂(g)", "mean_from_the_starting_surface": {"r²SCAN+rVV10": -0.71, "RPBE": -0.23, "rev-vdW-DF2": -0.72}, "methods_on_its_sign": "they agree"}], "taking_off_an_atom": {"about": "The energy to take one atom of the surface into the gas, alone or with ligands from within 5 Å. PET-MAD-S ranked up to 12 unlike atoms that have enough within that reach, mostly with only their own and the nearest others, and DFT relaxed what the easiest of those left behind. That had no further search, so each value is an upper bound on its reaction's energy in this cell. A lone atom was taken from a modified site. Bonds and moves are net changes, since a like atom can drop into the hole. Only these products were tried.", "from_this_surface": [{"leaves_as": "Al(g)", "its_unpaired_electrons_in_r²SCAN+rVV10": 1, "energy_eV": {"r²SCAN+rVV10": 4.75, "RPBE": 4.09, "rev-vdW-DF2": 4.15}, "methods_on_the_sign": "they agree", "bonds_cut": {"Al–Al": 7, "Al–N": 1}, "net_bonds_gained_by_the_rest": {"Al–N": 2, "Al–Al": 1}, "atoms_tried": 2, "largest_move_of_the_rest_Å": 1.82}], "from_the_starting_surface": [{"leaves_as": "Al(g)", "its_unpaired_electrons_in_r²SCAN+rVV10": 1, "energy_eV": {"r²SCAN+rVV10": 4.39, "RPBE": 3.73, "rev-vdW-DF2": 3.83}, "methods_on_the_sign": "they agree", "bonds_cut": {"Al–Al": 9}, "atoms_tried": 1, "largest_move_of_the_rest_Å": 0.04}]}, "the_modified_layer": {"about": "All in r²SCAN+rVV10, as means over each group. For the surface's own atoms, two numbers are the values before and after the modification. Bonds are judged by distance. A back bond joins two of the starting surface's atoms, other than H and terminal groups, and counts as broken once it's 25% longer or another atom has gone into it. ICOHP (more negative for a stronger covalent bond, and not a bond energy) and the bond order ICOBI come from our DFT code's own, still provisional projection, and compare only between bonds of the same elements. Bader's charges are left out where their basins are in doubt. Löwdin's depend on the projection, and show only trends.", "added_atoms": [{"atoms": "3 N, bonded to 3 Al", "height_over_those_Å": 0.55, "Bader_charge_e": -2.41, "Löwdin_charge_e": -1.0, "N–Al": {"length_Å": 1.812, "ICOHP_eV": -6.48, "ICOBI": 0.78}}], "lowest_and_highest_added_atom_over_the_starting_top_Å": [0.93, 0.94], "mean_distance_to_the_nearest_like_added_atom_Å": {"N": 3.1}, "the_surface's_atoms": [{"atoms": "6 Al, bonded to 1 N of the added atoms", "rise_Å": 0.05, "Bader_charge_e": [0.01, 0.94], "change_of_Löwdin_charge_e": 0.37, "back_bonds_an_atom": {"before": 9.0, "kept": 9.0}, "kept_back_bonds": {"to": "Al", "length_Å": [2.833, 2.881], "ICOHP_eV": [-1.97, -1.61], "ICOBI": [0.305, 0.225]}}, {"atoms": "1 Al, bonded to 3 N of the added atoms", "rise_Å": 1.08, "Bader_charge_e": [0.01, 2.46], "change_of_Löwdin_charge_e": 1.12, "back_bonds_an_atom": {"before": 9.0, "kept": 6.0, "broken": 3.0}, "kept_back_bonds": {"to": "Al", "length_Å": [2.82, 3.077], "ICOHP_eV": [-2.22, -0.42], "ICOBI": [0.342, 0.034]}}], "broken_back_bonds_in_the_cell": 3}, "levels_eV": {"work_function_before_and_after": {"r²SCAN+rVV10": [4.19, 4.36], "RPBE": [4.02, 4.17], "rev-vdW-DF2": [4.24, 4.44]}, "its_change": {"r²SCAN+rVV10": 0.18, "RPBE": 0.15, "rev-vdW-DF2": 0.2}}, "other_structures": {"others_that_r²SCAN+rVV10_relaxed_to_within_0.01_to_0.2_eV_a_cell": 3, "some_with_other_sites_or_bonds (which needn't be the next lowest)": [{"r²SCAN+rVV10_energy_above_this_one_eV_a_cell": 0.07, "added_atoms": "2 N bonded to 4 Al; 1 N bonded to 3 Al. Broken bonds of the surface's own: 1."}]}, "structure": {"about": "Relaxed in r²SCAN+rVV10, in Cartesian Å, and without its 36 deepest atoms.", "cell": [[9.77, 0.0, 0.0], [-4.885, 8.461, 0.0], [0.0, 0.0, 29.0]], "added": ["N 4.72 2.81 12.23", "N 7.40 1.27 12.23", "N -2.36 4.37 12.23"], "others": ["Al 6.51 2.82 12.38", "Al 3.98 4.21 11.34", "Al 8.99 1.32 11.34", "Al -3.19 5.72 11.34", "Al -0.78 4.33 11.34", "Al 1.68 8.38 11.34", "Al 3.98 1.41 11.34", "Al -3.25 8.46 11.25", "Al 1.62 5.64 11.25", "Al -0.74 7.18 11.20", "Al 4.15 6.92 11.20", "Al 1.48 2.82 11.20", "Al 3.27 8.43 8.94", "Al 3.23 2.82 8.94", "Al -1.61 5.67 8.93", "Al 8.13 2.82 8.93", "Al 5.71 4.22 8.93", "Al 5.70 1.41 8.93", "Al -4.03 7.03 8.90", "Al 0.78 4.25 8.90", "Al 0.84 7.07 8.90", "Al 3.25 5.60 8.90", "Al 3.26 0.04 8.90", "Al 0.78 1.38 8.90"]}, "run_times": ["r²SCAN+rVV10 relaxation of the starting surface in our DFT code, with other functionals' single points (60 atoms): 284 s on 16 vCPUs (AMD EPYC).", "r²SCAN+rVV10 relaxations of a gas in our DFT code, with other functionals' single points, 5 runs (1 to 4 atoms): 29 to 1,029 s each on 8 vCPUs (AMD EPYC, Intel Xeon).", "relaxations with the treatment undone, on the learned potential PET-MAD-S (1.6): 17 s on 32 vCPUs (Intel Xeon).", "r²SCAN+rVV10 relaxations of the surfaces that products leave behind, in our DFT code, with other functionals' single points, 2 runs (59 to 62 atoms): 225 to 858 s each on 32 vCPUs (Intel Xeon).", "basin hopping on the learned potentials PET-MAD-XS and PET-MAD-S (1.6), 2 runs (63 atoms): 601 to 1,072 s each on 16 vCPUs (AMD EPYC, Intel Xeon).", "r²SCAN+rVV10 relaxations of a coverage's candidates in our DFT code, with other functionals' single points (63 atoms): 1,393 s on 32 vCPUs (Intel Xeon).", "relaxations with a learned potential, and not DFT (63 atoms): 1 s on one shared H100."]}